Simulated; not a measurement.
{"series": "The cleavage of ε-phase TaN", "what_changes": "the plane", "about": "These values are gathered from the members' own records, and the series may have further members that aren't given here. A pair of members is compared in the methods that have both. The methods disagree on it if two put it in opposite orders, each by more than any stated margin, and it's otherwise too close to tell if one is within that margin. Signs are counted likewise. A percentage is null where the mean size is within the margin. Agreement between methods doesn't show that they're right.", "quantities": [{"quantity": "the lowest relaxed work of separation, in J/m²", "methods_and_checks": ["The work of separation is the energy to part the crystal at a cut, per unit area, and so is the sum of the two new faces' energies. The rigid one moves the two sides apart with no atom relaxed, and the traction is its slope with the opening. r²SCAN relaxed a member in VASP 6.6.1 (a patched build), and any other functional is a single point on its structures, strained to its own lattice but for HSE06 and r²SCAN+rVV10. The main method missed its check against published measurements, most of them taken from abstracts or at second hand: Griffith's toughness was off by 64% (1.3 MPa√m) at the median of 12 measured planes of metallic crystals, and too low in 9, as plastic flow adds to the real one, and the order was right in 60% of the pairs whose measurements differ by over 30%. The plane of lowest toughness was one that is seen to cleave most readily in 36 of 47 crystals."], "members": [{"member": "(1 0 -1 0)", "note": "From either of two starts, a single point for PBEsol's value kept under half the moments of the state that it repeats, so it may be another magnetic state's. From either of two starts, a single point for RPBE's value kept under half the moments of the state that it repeats, so it may be another magnetic state's. r²SCAN gave the host's atoms at the faces moments of up to 0.43 μB, though the crystal isn't a magnet. It tends to overstate metals' magnetism. The wider slab's relaxation reaches its held middle, whose bonds changed by up to 1.7% and whose forces reach 1.0 eV/Å. So a thicker slab may give a lower work.", "r2SCAN": 6.42, "PBEsol": 6.56, "RPBE": 5.16, "r2SCAN+rVV10": 7.19}, {"member": "(0 0 0 1)", "note": "No wider cell was searched. From either of two starts, a single point for PBEsol's value kept under half the moments of the state that it repeats, so it may be another magnetic state's. From either of two starts, a single point for RPBE's value kept under half the moments of the state that it repeats, so it may be another magnetic state's. r²SCAN gave the host's atoms at the faces moments of up to 0.24 μB, though the crystal isn't a magnet. It tends to overstate metals' magnetism.", "r2SCAN": 6.69, "PBEsol": 6.96, "RPBE": 5.44, "r2SCAN+rVV10": 7.41}, {"member": "(1 1 -2 0)", "note": "No wider cell was searched. From either of two starts, a single point for PBEsol's value kept under half the moments of the state that it repeats, so it may be another magnetic state's. From either of two starts, a single point for RPBE's value kept under half the moments of the state that it repeats, so it may be another magnetic state's. The clean slab's relaxation reaches its held middle, whose bonds changed by up to 2.7% and whose forces reach 0.8 eV/Å. So a thicker slab may give a lower work. r²SCAN gave the host's atoms at the faces moments of up to 0.45 μB, though the crystal isn't a magnet. It tends to overstate metals' magnetism. Even in the plane's own cell, the clean faces are a reconstruction that the search found, and which may need heat to form. Relaxed as they were cut, their work without spin is 0.86 J/m², or 17%, higher.", "r2SCAN": 4.95, "PBEsol": 5.01, "RPBE": 3.89, "r2SCAN+rVV10": 5.67}, {"member": "(1 0 -1 1)", "note": "No wider cell was searched. From either of two starts, a single point for PBEsol's value kept under half the moments of the state that it repeats, so it may be another magnetic state's. From either of two starts, a single point for RPBE's value kept under half the moments of the state that it repeats, so it may be another magnetic state's. r²SCAN gave the host's atoms at the faces moments of up to 0.12 μB, though the crystal isn't a magnet. It tends to overstate metals' magnetism.", "r2SCAN": 5.15, "PBEsol": 5.35, "RPBE": 4.15, "r2SCAN+rVV10": 5.83}], "agreement": {"margin": 0.03, "all methods": {"on_each_member's_sign": {"agree": 4, "disagree": 0}, "on_each_pair's_order": {"agree": 6, "disagree": 0}}, "PBEsol against r2SCAN": {"on_each_member's_sign": {"agree": 4, "disagree": 0}, "on_each_pair's_order": {"agree": 6, "disagree": 0}, "mean_difference": 0.167, "mean_absolute_difference_as_percent_of_the_mean_size": 2.9, "mean_absolute_difference_in_changes_between_members_as_percent_of_their_mean_size": 10.6}, "RPBE against r2SCAN": {"on_each_member's_sign": {"agree": 4, "disagree": 0}, "on_each_pair's_order": {"agree": 6, "disagree": 0}, "mean_difference": -1.14, "mean_absolute_difference_as_percent_of_the_mean_size": 19.7, "mean_absolute_difference_in_changes_between_members_as_percent_of_their_mean_size": 14.9}, "r2SCAN+rVV10 against r2SCAN": {"on_each_member's_sign": {"agree": 4, "disagree": 0}, "on_each_pair's_order": {"agree": 6, "disagree": 0}, "mean_difference": 0.722, "mean_absolute_difference_as_percent_of_the_mean_size": 12.5, "mean_absolute_difference_in_changes_between_members_as_percent_of_their_mean_size": 4.2}}}, {"quantity": "the rigid work of separation, in J/m²", "methods_and_checks": ["The work of separation is the energy to part the crystal at a cut, per unit area, and so is the sum of the two new faces' energies. The rigid one moves the two sides apart with no atom relaxed, and the traction is its slope with the opening. r²SCAN relaxed a member in VASP 6.6.1 (a patched build), and any other functional is a single point on its structures, strained to its own lattice but for HSE06 and r²SCAN+rVV10. The main method missed its check against published measurements, most of them taken from abstracts or at second hand: Griffith's toughness was off by 64% (1.3 MPa√m) at the median of 12 measured planes of metallic crystals, and too low in 9, as plastic flow adds to the real one, and the order was right in 60% of the pairs whose measurements differ by over 30%. The plane of lowest toughness was one that is seen to cleave most readily in 36 of 47 crystals."], "members": [{"member": "(1 0 -1 0)", "note": "From either of two starts, a single point for PBEsol's value kept under half the moments of the state that it repeats, so it may be another magnetic state's. From either of two starts, a single point for RPBE's value kept under half the moments of the state that it repeats, so it may be another magnetic state's. r²SCAN gave the host's atoms at the faces moments of up to 0.43 μB, though the crystal isn't a magnet. It tends to overstate metals' magnetism. The wider slab's relaxation reaches its held middle, whose bonds changed by up to 1.7% and whose forces reach 1.0 eV/Å. So a thicker slab may give a lower work.", "r2SCAN": 7.21, "PBEsol": 7.38, "RPBE": 6.12, "r2SCAN+rVV10": 7.89}, {"member": "(0 0 0 1)", "note": "No wider cell was searched. From either of two starts, a single point for PBEsol's value kept under half the moments of the state that it repeats, so it may be another magnetic state's. From either of two starts, a single point for RPBE's value kept under half the moments of the state that it repeats, so it may be another magnetic state's. r²SCAN gave the host's atoms at the faces moments of up to 0.24 μB, though the crystal isn't a magnet. It tends to overstate metals' magnetism.", "r2SCAN": 8.28, "PBEsol": 8.32, "RPBE": 6.85, "r2SCAN+rVV10": 9.0}, {"member": "(1 1 -2 0)", "note": "No wider cell was searched. From either of two starts, a single point for PBEsol's value kept under half the moments of the state that it repeats, so it may be another magnetic state's. From either of two starts, a single point for RPBE's value kept under half the moments of the state that it repeats, so it may be another magnetic state's. The clean slab's relaxation reaches its held middle, whose bonds changed by up to 2.7% and whose forces reach 0.8 eV/Å. So a thicker slab may give a lower work. r²SCAN gave the host's atoms at the faces moments of up to 0.45 μB, though the crystal isn't a magnet. It tends to overstate metals' magnetism. Even in the plane's own cell, the clean faces are a reconstruction that the search found, and which may need heat to form. Relaxed as they were cut, their work without spin is 0.86 J/m², or 17%, higher.", "r2SCAN": 6.51, "PBEsol": 6.6, "RPBE": 5.45, "r2SCAN+rVV10": 7.18}, {"member": "(1 0 -1 1)", "note": "No wider cell was searched. From either of two starts, a single point for PBEsol's value kept under half the moments of the state that it repeats, so it may be another magnetic state's. From either of two starts, a single point for RPBE's value kept under half the moments of the state that it repeats, so it may be another magnetic state's. r²SCAN gave the host's atoms at the faces moments of up to 0.12 μB, though the crystal isn't a magnet. It tends to overstate metals' magnetism.", "r2SCAN": 5.86, "PBEsol": 5.99, "RPBE": 4.82, "r2SCAN+rVV10": 6.55}], "agreement": {"margin": 0.03, "all methods": {"on_each_member's_sign": {"agree": 4, "disagree": 0}, "on_each_pair's_order": {"agree": 6, "disagree": 0}}, "PBEsol against r2SCAN": {"on_each_member's_sign": {"agree": 4, "disagree": 0}, "on_each_pair's_order": {"agree": 6, "disagree": 0}, "mean_difference": 0.108, "mean_absolute_difference_as_percent_of_the_mean_size": 1.5, "mean_absolute_difference_in_changes_between_members_as_percent_of_their_mean_size": 5.4}, "RPBE against r2SCAN": {"on_each_member's_sign": {"agree": 4, "disagree": 0}, "on_each_pair's_order": {"agree": 6, "disagree": 0}, "mean_difference": -1.15, "mean_absolute_difference_as_percent_of_the_mean_size": 16.6, "mean_absolute_difference_in_changes_between_members_as_percent_of_their_mean_size": 15.1}, "r2SCAN+rVV10 against r2SCAN": {"on_each_member's_sign": {"agree": 4, "disagree": 0}, "on_each_pair's_order": {"agree": 6, "disagree": 0}, "mean_difference": 0.69, "mean_absolute_difference_as_percent_of_the_mean_size": 9.9, "mean_absolute_difference_in_changes_between_members_as_percent_of_their_mean_size": 2.0}}}, {"quantity": "the peak of the rigid traction, in GPa", "methods_and_checks": ["The work of separation is the energy to part the crystal at a cut, per unit area, and so is the sum of the two new faces' energies. The rigid one moves the two sides apart with no atom relaxed, and the traction is its slope with the opening. r²SCAN relaxed a member in VASP 6.6.1 (a patched build), and any other functional is a single point on its structures, strained to its own lattice but for HSE06 and r²SCAN+rVV10. The main method missed its check against published measurements, most of them taken from abstracts or at second hand: Griffith's toughness was off by 64% (1.3 MPa√m) at the median of 12 measured planes of metallic crystals, and too low in 9, as plastic flow adds to the real one, and the order was right in 60% of the pairs whose measurements differ by over 30%. The plane of lowest toughness was one that is seen to cleave most readily in 36 of 47 crystals."], "members": [{"member": "(1 0 -1 0)", "note": "From either of two starts, a single point for PBEsol's value kept under half the moments of the state that it repeats, so it may be another magnetic state's. From either of two starts, a single point for RPBE's value kept under half the moments of the state that it repeats, so it may be another magnetic state's. r²SCAN gave the host's atoms at the faces moments of up to 0.43 μB, though the crystal isn't a magnet. It tends to overstate metals' magnetism. The wider slab's relaxation reaches its held middle, whose bonds changed by up to 1.7% and whose forces reach 1.0 eV/Å. So a thicker slab may give a lower work.", "r2SCAN": 57.8, "PBEsol": 57.7, "RPBE": 50.5, "r2SCAN+rVV10": 59.6}, {"member": "(0 0 0 1)", "note": "No wider cell was searched. From either of two starts, a single point for PBEsol's value kept under half the moments of the state that it repeats, so it may be another magnetic state's. From either of two starts, a single point for RPBE's value kept under half the moments of the state that it repeats, so it may be another magnetic state's. r²SCAN gave the host's atoms at the faces moments of up to 0.24 μB, though the crystal isn't a magnet. It tends to overstate metals' magnetism.", "r2SCAN": 64.7, "PBEsol": 64.7, "RPBE": 56.3, "r2SCAN+rVV10": 66.5}, {"member": "(1 1 -2 0)", "note": "No wider cell was searched. From either of two starts, a single point for PBEsol's value kept under half the moments of the state that it repeats, so it may be another magnetic state's. From either of two starts, a single point for RPBE's value kept under half the moments of the state that it repeats, so it may be another magnetic state's. The clean slab's relaxation reaches its held middle, whose bonds changed by up to 2.7% and whose forces reach 0.8 eV/Å. So a thicker slab may give a lower work. r²SCAN gave the host's atoms at the faces moments of up to 0.45 μB, though the crystal isn't a magnet. It tends to overstate metals' magnetism. Even in the plane's own cell, the clean faces are a reconstruction that the search found, and which may need heat to form. Relaxed as they were cut, their work without spin is 0.86 J/m², or 17%, higher.", "r2SCAN": 56.2, "PBEsol": 56.8, "RPBE": 49.3, "r2SCAN+rVV10": 58.1}, {"member": "(1 0 -1 1)", "note": "No wider cell was searched. From either of two starts, a single point for PBEsol's value kept under half the moments of the state that it repeats, so it may be another magnetic state's. From either of two starts, a single point for RPBE's value kept under half the moments of the state that it repeats, so it may be another magnetic state's. r²SCAN gave the host's atoms at the faces moments of up to 0.12 μB, though the crystal isn't a magnet. It tends to overstate metals' magnetism.", "r2SCAN": 49.3, "PBEsol": 50.2, "RPBE": 42.9, "r2SCAN+rVV10": 51.2}], "agreement": {"margin": 0.3, "all methods": {"on_each_member's_sign": {"agree": 4, "disagree": 0}, "on_each_pair's_order": {"agree": 6, "disagree": 0}}, "PBEsol against r2SCAN": {"on_each_member's_sign": {"agree": 4, "disagree": 0}, "on_each_pair's_order": {"agree": 6, "disagree": 0}, "mean_difference": 0.35, "mean_absolute_difference_as_percent_of_the_mean_size": 0.7, "mean_absolute_difference_in_changes_between_members_as_percent_of_their_mean_size": 7.5}, "RPBE against r2SCAN": {"on_each_member's_sign": {"agree": 4, "disagree": 0}, "on_each_pair's_order": {"agree": 6, "disagree": 0}, "mean_difference": -7.25, "mean_absolute_difference_as_percent_of_the_mean_size": 12.7, "mean_absolute_difference_in_changes_between_members_as_percent_of_their_mean_size": 13.4}, "r2SCAN+rVV10 against r2SCAN": {"on_each_member's_sign": {"agree": 4, "disagree": 0}, "on_each_pair's_order": {"agree": 6, "disagree": 0}, "mean_difference": 1.85, "mean_absolute_difference_as_percent_of_the_mean_size": 3.2, "mean_absolute_difference_in_changes_between_members_as_percent_of_their_mean_size": 0.8}}}, {"quantity": "Griffith's toughness at its least, in MPa√m", "methods_and_checks": ["The work of separation is the energy to part the crystal at a cut, per unit area, and so is the sum of the two new faces' energies. The rigid one moves the two sides apart with no atom relaxed, and the traction is its slope with the opening. r²SCAN relaxed a member in VASP 6.6.1 (a patched build), and any other functional is a single point on its structures, strained to its own lattice but for HSE06 and r²SCAN+rVV10. The main method missed its check against published measurements, most of them taken from abstracts or at second hand: Griffith's toughness was off by 64% (1.3 MPa√m) at the median of 12 measured planes of metallic crystals, and too low in 9, as plastic flow adds to the real one, and the order was right in 60% of the pairs whose measurements differ by over 30%. The plane of lowest toughness was one that is seen to cleave most readily in 36 of 47 crystals."], "members": [{"member": "(1 0 -1 0)", "note": "From either of two starts, a single point for PBEsol's value kept under half the moments of the state that it repeats, so it may be another magnetic state's. From either of two starts, a single point for RPBE's value kept under half the moments of the state that it repeats, so it may be another magnetic state's. r²SCAN gave the host's atoms at the faces moments of up to 0.43 μB, though the crystal isn't a magnet. It tends to overstate metals' magnetism. The wider slab's relaxation reaches its held middle, whose bonds changed by up to 1.7% and whose forces reach 1.0 eV/Å. So a thicker slab may give a lower work.", "r2SCAN": 1.75}, {"member": "(0 0 0 1)", "note": "No wider cell was searched. From either of two starts, a single point for PBEsol's value kept under half the moments of the state that it repeats, so it may be another magnetic state's. From either of two starts, a single point for RPBE's value kept under half the moments of the state that it repeats, so it may be another magnetic state's. r²SCAN gave the host's atoms at the faces moments of up to 0.24 μB, though the crystal isn't a magnet. It tends to overstate metals' magnetism.", "r2SCAN": 1.98}, {"member": "(1 1 -2 0)", "note": "No wider cell was searched. From either of two starts, a single point for PBEsol's value kept under half the moments of the state that it repeats, so it may be another magnetic state's. From either of two starts, a single point for RPBE's value kept under half the moments of the state that it repeats, so it may be another magnetic state's. The clean slab's relaxation reaches its held middle, whose bonds changed by up to 2.7% and whose forces reach 0.8 eV/Å. So a thicker slab may give a lower work. r²SCAN gave the host's atoms at the faces moments of up to 0.45 μB, though the crystal isn't a magnet. It tends to overstate metals' magnetism. Even in the plane's own cell, the clean faces are a reconstruction that the search found, and which may need heat to form. Relaxed as they were cut, their work without spin is 0.86 J/m², or 17%, higher.", "r2SCAN": 1.54}, {"member": "(1 0 -1 1)", "note": "No wider cell was searched. From either of two starts, a single point for PBEsol's value kept under half the moments of the state that it repeats, so it may be another magnetic state's. From either of two starts, a single point for RPBE's value kept under half the moments of the state that it repeats, so it may be another magnetic state's. r²SCAN gave the host's atoms at the faces moments of up to 0.12 μB, though the crystal isn't a magnet. It tends to overstate metals' magnetism.", "r2SCAN": 1.67}]}]}